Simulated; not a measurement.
{"material": "Pm-3m NiAl(110) on P6/mmm YSi₂(11-20)", "family": "joints between two conductors", "design": {"substrate": "YSi2 P6/mmm", "film": "NiAl", "fit": 1}, "method": "One abrupt interface between two stoichiometric slabs in vacuum, at 0 K, with the film strained to the substrate. Indices are on the axes of each space group's standard setting. Each crystal was relaxed beforehand in r²SCAN+rVV10 in VASP. The learned potential PET-MAD ranked its faces and endings, and with D3 chose the arrangement, and but for magnetic metals and some other magnets set the film's thinning and inner displacements and each slab's far face, which DFT holds as they are. r²SCAN+rVV10 in our DFT code (PAW, 480 eV, dipole correction) relaxed up to 6 Å on each side of the interface, and the same atoms of each slab alone, for up to three pairs of endings. The values are those of the pair with the highest work of separation less the cost of its two cuts, which is the potential's less what the bare slabs gain in DFT.", "check_against_measurements": {"summary": "The works were compared with published values for 30 pairs. The 6 pairs of solid elements, whose values rest on estimated surface energies, were 0.27 J/m² off (root mean square), but the 24 of a metal on a carbide, nitride or boride, mostly measured as liquid drops and then raised by 28% (the median by which the solid metals' calculated surface energies exceed their liquids' measured surface tensions), were 1.3 J/m² too high on average, and their differences hardly beat predicting none (1.15 against 1.26 J/m²). The work functions of 41 faces, nearly all of elements, were 0.31 eV off, and 0.11 eV too low on average. Works between other compounds, and the distance, are unchecked. About a fifth of the library was added after this comparison: most of its magnets, ordered alloys and semimetals, every crystal of over 24 atoms, and those with Pr, Nd or a noble gas.", "properties": {"work of separation": {"bar": "missed, with an error in a change of 1.18 J/m², against a bar of 0.45 and 1.44 for predicting no change", "least_change_taken_as_resolved": "1.45 J/m²"}, "contact potential": {"bar": "missed, with an error in a change of 0.41 eV, against a bar of 0.30 and 0.82 for predicting no change", "least_change_taken_as_resolved": "0.45 eV"}}}, "warnings": ["Nothing tests how far the two crystals would react in time, or whether this interface could be grown. Other faces, endings or oxygen contents can give very different values."], "substrate": {"formula": "YSi2", "space_group": "P6/mmm", "lattice_lengths_A": [4.067, 4.067, 3.975], "face": "(11-20)", "cells_in_the_ending": 1, "outer_planes_before_relaxing": "YSi₂, YSi₂ at 2.0 Å", "on_the_relaxed_bare_face": "each element's outermost atom lies at a depth of 0.0 Å for Si and 0.3 Å for Y", "bare_work_function_eV": 3.78}, "film": {"formula": "NiAl", "space_group": "Pm-3m", "lattice_lengths_A": [2.857, 2.857, 2.857], "face": "(110)", "cells_in_the_ending": 1, "outer_planes_before_relaxing": "NiAl, NiAl at 2.0 Å", "on_the_relaxed_bare_face": "each element's outermost atom lies at a depth of 0.0 Å for Al and 0.2 Å for Ni", "note": "The lattice lengths are the unstrained crystal's, and the bare levels the strained film's.", "bare_work_function_eV": 4.92}, "fit": "5 cells of NiAl(110) on 2 of YSi₂(11-20), with [1-10] along [0001], in 56.0 Å² and 96 atoms; the film is strained by −1.4% and −1.6% in the plane and +0.9% along its normal", "values": {"work_of_separation_J_per_m2": 2.1, "shortest_distance_across_A": 2.25, "contact_potential_eV": 1.14}, "standard_errors": {}, "definitions": {"work_of_separation_J_per_m2": "The energy to part the interface into two relaxed slabs, with the film still strained.", "shortest_distance_across_A": "The shortest distance between an atom of the substrate and one of the film.", "contact_potential_eV": "The film's work function less the substrate's, on the bare faces that join."}, "search": ["the learned potential PET-MAD, with D3's dispersion, relaxed 32 placings, and has a work of separation of 2.34 J/m² for this one", "YSi₂ ends, before relaxing and in one cell of its face, in YSi₂, YSi₂ at 2.0 Å", "NiAl ends, before relaxing and in one cell of its face, in NiAl, NiAl at 2.0 Å"], "other_endings": [], "bonding": "shortest distance across 2.25 Å (Ni–Si, the film's atom first); contacts within 1.17 times their covalent radii and 0.7 Å of both atoms' shortest: Ni–Si 14.3 per nm² at 2.25–2.54 Å, Al–Y 5.4 per nm² at 2.80–3.01 Å, Ni–Y 3.6 per nm² at 3.12 Å", "structure": {"cell_A": [[3.975, 0.0, 0.0], [0.0, 14.087, 0.0], [0.0, 0.0, 35.84]], "symbols": "Y Si Si Y Si Si Y Si Si Y Si Si Y Si Si Y Si Si Y Si Si Y Si Si Y Si Si Y Si Si Y Si Si Y Si Si Ni Al Ni Al Ni Al Ni Al Ni Al Ni Al Ni Al Ni Al Ni Al Ni Al Ni Al Ni Al Ni Al Ni Al Ni Al Ni Al Ni Al Ni Al Ni Al Ni Al Ni Al Ni Al Ni Al Ni Al Ni Al Ni Al Ni Al Ni Al Ni Al Ni Al", "substrate_atoms": 36, "positions_from_the_learned_potential_A": [[3.97, 3.53, 6.87], [1.99, 1.23, 6.6], [1.98, 5.83, 6.61], [3.97, 0.01, 8.66], [1.98, 4.73, 8.69], [1.99, 2.32, 8.69], [3.97, 3.53, 10.72], [1.99, 1.17, 10.71], [1.99, 5.88, 10.71], [3.97, 0.0, 12.75], [1.99, 4.67, 12.7], [1.99, 2.33, 12.75], [3.97, 3.55, 14.79], [1.99, 1.24, 14.82], [1.99, 5.83, 14.71], [3.98, 0.01, 16.57], [1.98, 5.05, 17.08], [1.99, 2.57, 17.0], [3.97, 10.58, 6.87], [1.99, 8.27, 6.6], [1.98, 12.87, 6.61], [3.97, 7.05, 8.66], [1.98, 11.77, 8.69], [1.99, 9.37, 8.69], [3.97, 10.57, 10.72], [1.99, 8.21, 10.71], [1.99, 12.93, 10.71], [3.97, 7.05, 12.67], [1.98, 11.76, 12.76], [1.99, 9.42, 12.7], [3.97, 10.55, 14.79], [1.99, 8.27, 14.71], [1.99, 12.86, 14.82], [3.97, 7.04, 16.32], [1.98, 11.52, 17.0], [1.98, 9.03, 17.08], [3.97, 4.23, 29.08], [1.99, 5.64, 29.24], [1.99, 4.23, 27.09], [3.97, 5.64, 27.14], [3.97, 4.23, 25.1], [1.99, 5.64, 25.09], [1.99, 4.27, 23.06], [3.98, 5.65, 23.01], [3.97, 4.2, 20.96], [1.99, 5.65, 20.96], [1.99, 4.04, 19.09], [3.97, 5.54, 18.93], [3.97, 7.05, 29.08], [1.99, 8.46, 29.24], [1.99, 7.05, 27.09], [3.97, 8.45, 27.14], [3.97, 7.05, 25.1], [1.99, 8.45, 25.09], [1.99, 7.05, 23.03], [3.98, 8.44, 23.01], [3.97, 7.05, 20.9], [1.99, 8.45, 20.96], [1.99, 7.04, 18.72], [3.97, 8.56, 18.93], [3.97, 9.86, 29.08], [1.99, 11.27, 29.24], [1.99, 9.86, 27.09], [3.97, 11.27, 27.14], [3.97, 9.86, 25.1], [1.99, 11.27, 25.09], [1.99, 9.82, 23.05], [3.98, 11.23, 23.1], [3.97, 9.9, 20.96], [1.99, 11.32, 21.07], [1.99, 10.05, 19.09], [0.0, 11.41, 18.94], [3.97, 12.68, 29.08], [1.99, 0.0, 29.24], [1.99, 12.68, 27.09], [3.97, 0.0, 27.14], [3.97, 12.68, 25.1], [1.99, 0.0, 25.09], [1.99, 12.66, 23.11], [3.98, 0.0, 23.12], [3.98, 12.66, 21.18], [1.99, 0.0, 21.11], [1.99, 12.8, 18.87], [0.0, 0.0, 19.36], [3.97, 1.41, 29.08], [1.99, 2.82, 29.24], [1.99, 1.41, 27.09], [3.97, 2.82, 27.14], [3.97, 1.41, 25.1], [1.99, 2.82, 25.09], [1.99, 1.43, 23.11], [3.97, 2.86, 23.1], [3.97, 1.44, 21.18], [1.99, 2.77, 21.07], [1.99, 1.3, 18.87], [3.98, 2.69, 18.94]], "relaxed_positions_A": [[3.97, 3.53, 6.87], [1.99, 1.23, 6.6], [1.98, 5.83, 6.61], [3.97, 0.01, 8.66], [1.98, 4.73, 8.69], [1.99, 2.32, 8.69], [3.97, 3.53, 10.72], [1.99, 1.17, 10.71], [1.99, 5.88, 10.71], [3.98, 0.0, 12.72], [1.99, 4.68, 12.71], [1.99, 2.36, 12.75], [3.97, 3.55, 14.74], [1.99, 1.23, 14.8], [1.99, 5.83, 14.71], [3.97, 0.0, 16.52], [1.99, 5.08, 17.09], [1.99, 2.57, 16.98], [3.97, 10.58, 6.87], [1.99, 8.27, 6.6], [1.98, 12.87, 6.61], [3.97, 7.05, 8.66], [1.98, 11.77, 8.69], [1.99, 9.37, 8.69], [3.97, 10.57, 10.72], [1.99, 8.21, 10.71], [1.99, 12.93, 10.71], [3.98, 7.05, 12.66], [1.99, 11.73, 12.75], [1.99, 9.41, 12.7], [3.97, 10.54, 14.74], [1.99, 8.27, 14.71], [1.99, 12.87, 14.8], [3.97, 7.05, 16.29], [1.99, 11.52, 16.98], [1.99, 9.01, 17.09], [3.97, 4.23, 29.1], [1.99, 5.64, 29.25], [1.99, 4.23, 27.11], [3.97, 5.64, 27.16], [3.97, 4.23, 25.12], [1.99, 5.64, 25.11], [1.99, 4.27, 23.05], [3.97, 5.65, 23.0], [3.97, 4.19, 20.94], [1.99, 5.64, 20.94], [1.99, 4.01, 19.07], [3.97, 5.52, 18.89], [3.97, 7.05, 29.1], [1.99, 8.46, 29.25], [1.99, 7.05, 27.11], [3.97, 8.46, 27.16], [3.97, 7.05, 25.12], [1.99, 8.46, 25.11], [1.99, 7.05, 23.04], [3.97, 8.44, 23.0], [3.97, 7.05, 20.85], [1.99, 8.46, 20.94], [1.99, 7.04, 18.7], [3.97, 8.57, 18.89], [3.97, 9.86, 29.1], [1.99, 11.27, 29.25], [1.99, 9.86, 27.11], [3.97, 11.27, 27.16], [3.97, 9.86, 25.12], [1.99, 11.27, 25.11], [1.99, 9.82, 23.05], [3.97, 11.23, 23.1], [3.97, 9.9, 20.93], [1.99, 11.33, 21.08], [1.99, 10.09, 19.07], [-0.0, 11.44, 18.91], [3.97, 12.68, 29.1], [1.99, 0.0, 29.25], [1.99, 12.68, 27.11], [3.97, 0.0, 27.16], [3.97, 12.68, 25.12], [1.99, 0.0, 25.11], [1.99, 12.66, 23.12], [3.97, 0.0, 23.12], [3.97, 12.66, 21.17], [1.99, 0.0, 21.1], [1.99, 12.79, 18.85], [-0.0, 0.0, 19.32], [3.97, 1.41, 29.1], [1.99, 2.82, 29.25], [1.99, 1.41, 27.11], [3.97, 2.82, 27.16], [3.97, 1.41, 25.12], [1.99, 2.82, 25.11], [1.99, 1.43, 23.12], [3.97, 2.86, 23.1], [3.97, 1.44, 21.17], [1.99, 2.76, 21.08], [1.99, 1.3, 18.85], [3.97, 2.66, 18.92]], "largest_force_eV_per_A": 0.016}, "run_times": ["structure search with the learned potential PET-MAD and D3 (96 atoms): 106 s on 16 vCPUs (Intel Xeon).", "r²SCAN+rVV10 relaxation of a slab in our DFT code, 3 runs (36 to 96 atoms): 45 to 370 s each on 16 vCPUs (AMD EPYC, Intel Xeon).", "r²SCAN+rVV10 single point of a slab in our DFT code, 3 runs (36 to 96 atoms): 31 to 161 s each on 16 vCPUs (Intel Xeon)."]}